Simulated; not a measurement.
{"formula": "MgV4O10", "space_group": "Pm", "property": "Bader charges", "method": {"name": "r²SCAN+U (U = 1 eV on V), with Bader's analysis of the density", "program": "our DFT code", "known_error": "In our tests on over 100 crystals, our DFT code's and VASP's mean charges of an element differed by 0.01 e in the median, and by about 0.3 e at most, in perchlorates, where our DFT code's match a calculation with all the electrons."}, "notes": ["Sites are numbered by element in the order of the structure's list, and are given only where an element's atoms differ by 0.05 e or more.", "A Bader charge is not an oxidation state: in a salt it's usually smaller, and in an alloy it also counts how the atoms share the space.", "Our own script averages the atoms' charges, and gives any maximum of the density on a bond between two like atoms of a non-metal or metalloid to those atoms.", "The remaining notes are on the crystal's structure and ground state.", "r²SCAN+U can choose the wrong magnetic order, or give one to a crystal that really has none.", "A U can give moments to a compound with one d electron that really has none, as it does the metal SrVO₃, and VO₂, whose ions really pair."], "values": {"mean_charges_e": {"Mg": 1.77, "V": 2.28, "O": -1.09}, "charges_of_unlike_sites_e": {"V1": 2.19, "V2": 2.35, "V3": 2.24, "V4": 2.34, "O1": -1.16, "O2": -1.12, "O3": -1.19, "O4": -0.91, "O5": -1.11, "O6": -1.22, "O7": -1.22, "O8": -0.91, "O9": -1.11, "O10": -0.93}, "mean_basin_volumes_Å3": {"Mg": 5.1, "V": 6.8, "O": 14.4}}, "structure": {"cell": {"a": 6.23, "b": 3.655, "c": 7.744, "beta": 91.2}, "sites": [["Mg", "1a", 0, 0, 0], ["V", "1a", 0.1381, 0, 0.3646], ["V", "1a", 0.5628, 0, 0.1705], ["V", "1b", 0.0876, 0.5, 0.6712], ["V", "1b", 0.5373, 0.5, 0.5089], ["O", "1a", 0.0879, 0, 0.6105], ["O", "1a", 0.2874, 0, 0.1353], ["O", "1a", 0.4917, 0, 0.4409], ["O", "1a", 0.6699, 0, 0.9809], ["O", "1a", 0.9048, 0, 0.2538], ["O", "1b", 0.0352, 0.5, 0.8873], ["O", "1b", 0.196, 0.5, 0.4131], ["O", "1b", 0.3989, 0.5, 0.694], ["O", "1b", 0.5856, 0.5, 0.2411], ["O", "1b", 0.7898, 0.5, 0.5773]], "relaxed_in": "r²SCAN+U (U = 1 eV on V)", "starting_structure": "a calculated one from the Materials Project"}, "ground_state": {"method": "r²SCAN+U", "program": "our DFT code", "energy_above_hull_meV_per_atom": 60, "magnetic_order": "antiferromagnetic"}, "notes_on_the_results": {"notes": ["The remaining notes are on the crystal's structure and ground state.", "Another structure of this formula, one from the Materials Project in space group P-1, lies 40 meV per atom below the crystal."]}, "run_times": {"this_property": ["Our DFT code, r²SCAN+U single point with Bader charges (30 atoms, 108 k-points, spin-polarised): 89 s on 16 vCPUs (AMD EPYC)."]}}